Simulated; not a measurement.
{"formula": "SnTe2S6", "space_group": "C2/m", "property": "large polarons", "method": {"name": "r²SCAN+rVV10, by Fröhlich's model and Feynman's solution of it, from the band masses, the Born charges and the vibrations at Γ, with the response to a field in r²SCAN", "program": "dft", "known_error": "In our tests on six simple semiconductors and halides, the electrons' coupling lay within 20% of the value that follows from measurements in five (listed by Devreese, arXiv:cond-mat/0004497) and was half of it in CuCl (whose measured phonon we took from memory), and holes, edges of d or f bands and compounds of Pb, Bi or Po weren't tested."}, "notes": ["Spin–orbit coupling is left out. Where an edge is made of the levels of Sn or Te, other than s levels, it can change that carrier's mass severalfold, and the other values change with the mass.", "Masses are in electron masses, at the polar phonons' energy from each band edge, and α is the Fröhlich coupling. The model leaves out short-range forces, which can trap a carrier whatever its α.", "Here k is in the reciprocal vectors of the cell that is given.", "The remaining notes are on the crystal's structure and ground state.", "Without spin–orbit coupling, a narrow gap in r²SCAN+rVV10 of a compound of Sb, Te, Hg or Tl can be too wide as well as too narrow."], "caution": "Some of these results are doubtful; see the notes after them.", "structure": {"cell": {"a": 16.111, "b": 3.753, "c": 7.366, "beta": 100.21}, "sites": [["Sn", "2a", 0, 0, 0], ["Te", "4i", 0.3361, 0, 0.6772], ["S", "4i", 0.1585, 0, 0.0524], ["S", "4i", 0.1547, 0, 0.5658], ["S", "4i", 0.4973, 0, 0.7528]], "relaxed_in": "r²SCAN+rVV10", "starting_structure": "a calculated one from the Alexandria database"}, "values": {"electron_frohlich_coupling": null, "electron_polaron_binding_meV": null, "electron_polaron_mass_m_e": null, "hole_frohlich_coupling": null, "hole_polaron_binding_meV": null, "hole_polaron_mass_m_e": null, "mean_longitudinal_polar_phonon_meV": null}, "ground_state": {"method": "r²SCAN+rVV10", "program": "dft", "energy_above_hull_meV_per_atom": 63, "magnetic_order": "none"}, "notes_on_the_results": {"notes": ["A vibration at Γ is imaginary, at 65i cm⁻¹, so the crystal would distort. That vibration's kinetic energy is 57% Te and 43% S.", "ε∞ is 11.15. What follows is for the undistorted crystal, and leaves out any vibration that stays imaginary with the long wave's own field. By the others, 1/ε∞ − 1/ε₀, as a mean over directions, is 0.0815. The longitudinal polar modes that screen most lie between 10 and 36 meV. One mean stands for them only roughly. Of all this, only ε∞ counts as a value.", "Electrons, at the zone-boundary point k = (1, 0, −0.5): the conductivity mass is 0.26, and α uses ⟨√m⟩² = 0.32. Summed over the polar modes, α is 1.20, and with a mean phonon of 23 meV the length √(ħ/2mω) is 23.0 Å. The polaron is bound by 27.7 meV, and its mass is 0.34. With the band's anisotropy, the coupling is taken to add to the polaron's mass as α = 1.46 would in a round band. By direction and band, the masses run from about 0.16 to 1.8 or more, so one mass stands for them only roughly. None of these numbers for the electrons counts as a value, since the crystal would distort, and since in r²SCAN+rVV10 another valley at Γ, or a flat stretch of the band, lies within 0.05 eV of their edge, and the model leaves that out.", "Holes, at a point near k = (0.62, 0.1, 0.34): the conductivity mass is 0.92, and α uses ⟨√m⟩² = 1.1. Summed over the polar modes, α is 2.23, and with a mean phonon of 24 meV the length √(ħ/2mω) is 11.9 Å. The polaron is bound by 54.0 meV, and its mass is 1.6. With the band's anisotropy, the coupling is taken to add to the polaron's mass as α = 2.62 would in a round band. By direction and band, the masses run from about 0.44 to 3.4 or more, so one mass stands for them only roughly. None of these numbers for the holes counts as a value, since the crystal would distort, and since in r²SCAN+rVV10 another valley at a point near k = (0.93, 0.17, −0.38), or a flat stretch of the band, lies within 0.05 eV of their edge, and the model leaves that out.", "With so narrow a calculated gap, ε∞ and a light band's mass can be far off, and the polarons' values with them."]}, "run_times": {"this_property": ["r²SCAN+rVV10 finite-difference Γ-point phonons with their ground state (9 atoms, 120 k-points): 1.8 min on 16 vCPUs (Intel Xeon).", "r²SCAN DFPT permittivity and Born charges with their ground state (9 atoms, 120 k-points, further k-points of its own for the field's response): 57 s on 16 vCPUs (AMD EPYC).", "r²SCAN+rVV10 single point with band energies, 3 runs (9 atoms, 120 k-points): from 10 s (bands at 41 k-points) to 17 s (bands at 105 k-points) on 16 vCPUs (Intel Xeon), summing to 39 s.", "r²SCAN+rVV10 single point with band energies, 6 runs (9 atoms, 120 k-points): from 11 s (bands at 5 k-points) to 21 s (bands at 30 k-points) on 4 vCPUs (Intel Xeon), summing to 96 s.", "Together these used 61 vCPU-minutes."]}}